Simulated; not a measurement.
{"material": "Sc₃In on Ga₂AsP(110)", "family": "metallic compounds on III–V and II–VI semiconductors", "design": {"semiconductor": "Ga2AsP", "face": "(110)", "contact": "Sc3In"}, "name": "Sc₃In on Ga₂AsP(110)", "semiconductor": "Ga2AsP", "semiconductor_face": "(110)", "contact": "Sc3In", "contact_structure": "relaxed from COD 2310365", "contact_space_group": "P6_3/mmc", "spin": "none, so any magnetic order is left out", "terminating_element": null, "segregated_element": null, "method": "Periodic cells of alternating semiconductor and contact, each with two interfaces and its own orientation of the contact, which takes the strain. The learned potential PET-MAD chose each cell's endings and arrangement. Our DFT code then relaxed all but the semiconductor's middle in r²SCAN (PAW, 480 eV). A barrier joins r²SCAN's Fermi level to the bulk's HSE06 band edges through the electrostatic potential in that middle, with spin–orbit coupling in the valence edge. It and the interface energy are means of the cell's two interfaces. The interface energy is against the bulk semiconductor and the strained contact, whose strain energy is the learned potential's, at the chemical potentials given, which are in the middle of any range that is left free, and against the pure element for any added atoms. That with no reservoir has each cell at the potentials that favour it least, of those that the two crystals allow with the difference between the two mixed elements held as given. A relaxation has settled once its forces are under 0.12 eV/Å and the next step promises under 0.03 eV, or once they are under 0.35 eV/Å and two steps have gained under 0.03 eV.", "check_against_measurements": {"summary": "This method failed its comparison with measurements on such contacts. Against 47 published barriers of cleanly laid contacts on III–V crystals, nearly all pure metals and two on an antimony-covered face, it was 0.30 eV off (root mean square), and 0.19 eV too low on average. The difference between two contacts on one crystal was 0.22 eV off, which is worse than the 0.17 eV of predicting none, though the difference between two semiconductors under one metal did beat that. These compounds, the ordered alloys and interface energies are unchecked. So these values are this method's, and aren't known to be a real contact's.", "properties": {}}, "notes": ["arsenic's chemical potential is against its layers as r²SCAN relaxed them, which lie much further apart than in grey arsenic", "every interface is clean and at 0 K; the search lets the outer 3 to 4 Å of each crystal mix, which for a reactive metal can take up most or all of the contact, as that may be only 11 Å thick", "the search is short and can miss the lowest arrangement, and the barriers have no image lowering or band bending", "the k-mesh is shifted to leave out the zone's centre, so states at a band's very edge aren't sampled; a negative barrier means that the Fermi level lies in the band, and its size is rough", "VASP supplied the band edges' small steps from the k-mesh to the true extrema, and the spin–orbit shift", "the two mixed elements' chemical potentials differ as the energies of formation of GaAs and GaP do, or as nearly as the contact allows", "Ga₂AsP is an ordered crystal, which stands for the alloy with equal parts"], "caution": "Some of these results are doubtful; see the notes after them.", "electron_barrier_eV": 0.84, "hole_barrier_eV": 0.97, "hse06_band_gap_eV": 1.81, "interface_energy_J_per_m2": -1.18, "interface_energy_with_no_reservoir_J_per_m2": -0.97, "values_are": "means over the cells", "cells_without_a_result": 0, "barrier_standard_error_eV": 0.14, "barrier_standard_error_is": "from the 0.14 eV by which such a contact's cells usually scatter", "chemical_potentials_against_the_elements_eV": {"Ga": -0.44, "As": -0.44, "P": -0.59, "Sc": -0.24, "In": -0.73}, "cells": [{"contact_face": "(0001)", "contact_strains_percent": [6.9, -5.0], "area_angstrom2": 109.3, "formula": "As35Ga65In18P36Sc55", "electron_barrier_eV": 0.84, "hole_barrier_eV": 0.97, "interface_energy_J_per_m2": -1.18, "rough_electron_barriers_at_the_semiconductors_upper_and_lower_faces_from_the_field_in_its_middle_eV": [0.77, 0.9], "k_mesh": [4, 2, 1], "largest_force_eV_per_angstrom": 0.06, "relaxation_settled": true, "thickest_mixed_layer_angstrom": 4.5, "contact_atoms": 73, "contact_atoms_over_3.6_angstrom_from_the_semiconductors": 33, "structure_from_the_learned_potential": {"lattice_angstrom": [[3.93, 5.561, 0.0], [-11.791, 11.122, 0.0], [-0.486, -0.436, 41.955]], "species": ["In", "Sc", "In", "Sc", "In", "Sc", "Sc", "Sc", "Sc", "Sc", "Sc", "Sc", "P", "P", "As", "Ga", "In", "In", "Sc", "Ga", "In", "Sc", "Sc", "Sc", "Sc", "As", "P", "P", "P", "P", "Sc", "Ga", "Sc", "Ga", "Sc", "As", "Sc", "Ga", "As", "Ga", "As", "Ga", "Sc", "Ga", "P", "P", "P", "P", "Ga", "P", "Ga", "Ga", "Ga", "Ga", "Ga", "Ga", "Ga", "Ga", "As", "As", "As", "As", "As", "Ga", "P", "Ga", "P", "Ga", "P", "Ga", "P", "Ga", "P", "As", "Ga", "As", "Ga", "As", "Ga", "As", "Ga", "As", "Ga", "Ga", "P", "Ga", "P", "Ga", "P", "Ga", "P", "Ga", "P", "As", "Ga", "As", "Ga", "As", "Ga", "As", "Ga", "As", "Ga", "Ga", "P", "Ga", "P", "Ga", "P", "Ga", "P", "Ga", "P", "As", "Ga", "As", "Ga", "As", "Ga", "As", "Ga", "As", "Ga", "Ga", "P", "Ga", "P", "Ga", "P", "Ga", "P", "Ga", "P", "As", "As", "As", "As", "Ga", "Ga", "As", "Ga", "Ga", "Ga", "Ga", "Ga", "P", "Ga", "P", "Ga", "P", "P", "Ga", "P", "Sc", "As", "Ga", "Ga", "As", "Ga", "Sc", "Sc", "Sc", "Sc", "Sc", "In", "Sc", "Sc", "In", "In", "Sc", "As", "As", "As", "Sc", "Sc", "Sc", "Sc", "Sc", "Sc", "Sc", "Sc", "In", "Sc", "In", "In", "In", "In", "In", "Sc", "Sc", "Sc", "Sc", "Sc", "Sc", "Sc", "Sc", "Sc", "In", "In", "In", "Sc", "Sc", "Sc", "Sc", "Sc", "Sc", "Sc", "Sc", "Sc"], "cartesian_positions_angstrom": [[-6.319, 7.73, -18.282], [1.348, 4.76, -18.095], [-9.036, 13.036, -18.073], [-5.728, 13.085, -18.181], [0.15, 7.512, -18.03], [-4.446, 10.267, -18.171], [-0.481, 1.984, -17.916], [-7.118, 15.831, -17.916], [-1.141, 10.593, -17.851], [-1.915, 4.702, -17.683], [-2.934, 7.614, -17.662], [-7.721, 10.284, -17.37], [-5.686, 11.383, -16.337], [-5.781, 14.576, -16.159], [-2.869, 9.869, -15.996], [-0.53, 8.76, -15.697], [2.963, 5.603, -15.671], [1.318, 3.031, -15.652], [-3.599, 12.818, -15.618], [-1.641, 3.039, -15.486], [-3.173, 5.679, -15.12], [-0.051, 5.924, -14.901], [-7.062, 12.774, -14.647], [-5.032, 9.667, -14.472], [-10.059, 10.894, -14.4], [-7.574, 10.13, -14.3], [-5.439, 7.173, -13.906], [-1.442, 7.717, -13.718], [2.06, 7.147, -13.609], [-9.452, 13.184, -13.473], [-1.635, 10.244, -13.314], [-4.59, 12.227, -13.104], [2.354, 4.55, -12.948], [-2.741, 4.278, -12.585], [-3.515, 7.399, -12.145], [-0.236, 4.594, -12.094], [0.181, 1.927, -11.902], [-6.614, 8.014, -11.884], [-4.012, 10.045, -11.926], [-6.548, 13.198, -11.801], [-6.975, 15.652, -11.896], [-8.16, 10.027, -11.895], [0.16, 7.364, -11.752], [-3.843, 5.375, -10.153], [-1.911, 7.013, -9.926], [2.054, 6.898, -9.89], [-5.806, 6.936, -9.881], [-9.872, 12.733, -9.822], [-7.971, 11.283, -9.794], [-5.936, 12.512, -9.644], [-3.931, 11.218, -9.777], [-0.014, 5.479, -9.74], [-7.697, 16.705, -9.653], [-1.989, 2.664, -7.888], [-5.88, 8.305, -7.905], [-1.952, 8.278, -7.914], [-9.85, 13.852, -7.792], [-5.881, 13.873, -7.746], [-3.912, 4.159, -7.995], [-7.87, 9.738, -7.894], [-3.905, 9.72, -7.872], [-0.035, 4.124, -7.788], [-7.862, 15.256, -7.773], [-7.845, 11.148, -5.899], [-5.881, 12.482, -5.854], [-3.924, 5.593, -5.945], [-1.974, 6.968, -5.921], [-3.905, 11.158, -5.894], [-5.884, 6.954, -5.931], [-0.003, 0.072, -5.858], [-9.814, 12.498, -5.868], [-0.029, 5.633, -5.864], [1.949, 6.946, -5.893], [-7.861, 9.732, -3.931], [-5.896, 13.854, -3.931], [-3.93, 4.171, -3.931], [-1.965, 8.293, -3.931], [-3.93, 9.732, -3.931], [-5.896, 8.293, -3.931], [-7.861, 15.294, -3.931], [-9.826, 13.854, -3.931], [0.0, 4.171, -3.931], [-1.965, 2.732, -3.931], [-7.861, 11.171, -1.965], [-5.896, 12.512, -1.965], [-3.93, 5.61, -1.965], [-1.965, 6.951, -1.965], [-3.93, 11.171, -1.965], [-5.896, 6.951, -1.965], [0.0, 0.049, -1.965], [-9.826, 12.512, -1.965], [0.0, 5.61, -1.965], [1.965, 6.951, -1.965], [-7.861, 9.732, 0.0], [-5.896, 13.854, 0.0], [-3.93, 4.171, 0.0], [-1.965, 8.293, 0.0], [-3.93, 9.732, 0.0], [-5.896, 8.293, 0.0], [-7.861, 15.294, 0.0], [-9.826, 13.854, 0.0], [0.0, 4.171, 0.0], [-1.965, 2.732, 0.0], [-7.861, 11.171, 1.965], [-5.896, 12.512, 1.965], [-3.93, 5.61, 1.965], [-1.965, 6.951, 1.965], [-3.93, 11.171, 1.965], [-5.896, 6.951, 1.965], [0.0, 0.049, 1.965], [-9.826, 12.512, 1.965], [0.0, 5.61, 1.965], [1.965, 6.951, 1.965], [-7.861, 9.732, 3.931], [-5.896, 13.854, 3.931], [-3.93, 4.171, 3.931], [-1.965, 8.293, 3.931], [-3.93, 9.732, 3.931], [-5.896, 8.293, 3.931], [-7.861, 15.294, 3.931], [-9.826, 13.854, 3.931], [0.0, 4.171, 3.931], [-1.965, 2.732, 3.931], [-7.855, 11.19, 5.83], [-5.9, 12.515, 5.903], [-3.933, 5.594, 5.925], [-1.974, 6.94, 5.887], [-3.947, 11.167, 5.898], [-5.896, 6.938, 5.952], [0.037, 0.068, 5.885], [-9.802, 12.552, 5.889], [-0.038, 5.581, 5.892], [1.936, 6.9, 5.897], [-7.88, 9.692, 7.727], [-0.101, 4.079, 7.822], [-7.784, 15.376, 7.889], [-3.934, 9.758, 7.9], [-9.784, 13.994, 7.778], [-1.984, 8.34, 7.78], [-3.908, 4.152, 7.975], [-5.9, 13.81, 7.9], [-5.886, 8.291, 7.934], [-2.006, 2.563, 7.915], [-7.884, 11.281, 9.49], [-0.043, 5.241, 9.928], [-9.739, 12.799, 9.774], [-7.631, 16.769, 9.891], [-1.991, 7.118, 9.833], [-4.043, 5.63, 9.977], [-5.88, 12.482, 9.906], [1.852, 6.674, 9.901], [-3.926, 11.04, 9.999], [-5.966, 7.096, 10.056], [0.199, 8.562, 11.068], [-8.173, 9.796, 11.377], [-2.753, 9.005, 11.3], [-6.815, 15.434, 11.853], [-1.049, 3.674, 11.66], [-9.484, 14.277, 11.734], [-2.207, 5.939, 12.144], [-7.245, 12.317, 12.142], [-5.713, 8.998, 12.178], [-5.615, 5.677, 12.33], [2.789, 6.547, 12.382], [0.037, 7.158, 13.747], [0.373, 4.042, 13.839], [-8.698, 9.49, 13.872], [-9.998, 12.386, 13.814], [-2.98, 8.21, 13.886], [-8.182, 14.927, 14.075], [-6.804, 7.366, 14.098], [-3.711, 4.929, 14.089], [-6.179, 10.899, 14.106], [-1.841, 6.082, 15.904], [-7.818, 11.953, 15.946], [-4.498, 11.935, 16.018], [1.48, 6.168, 16.064], [-5.138, 6.244, 15.986], [-6.329, 9.138, 16.114], [-0.011, 8.928, 16.256], [-11.131, 11.693, 16.379], [-6.163, 14.468, 16.447], [-9.527, 14.43, 16.593], [-0.783, 3.322, 16.549], [-3.202, 9.1, 16.494], [-0.319, 7.188, 18.847], [-9.539, 12.647, 18.944], [-6.773, 7.233, 18.671], [-3.518, 7.152, 18.742], [-1.085, 1.546, 18.872], [-6.339, 12.618, 18.806], [-4.953, 9.898, 18.757], [-2.424, 4.32, 18.88], [-7.688, 15.41, 18.918], [-1.68, 10.016, 18.858], [0.775, 4.389, 19.016], [-8.323, 9.903, 18.661], [-3.27, 8.969, 21.377], [-0.805, 3.36, 21.474], [-5.994, 14.498, 21.344], [-0.075, 9.002, 21.506], [-9.19, 14.474, 21.44], [-6.65, 9.044, 21.252], [1.331, 6.279, 21.452], [-7.937, 11.669, 21.424], [-5.07, 6.401, 21.447], [-1.922, 6.173, 21.449], [-11.168, 11.739, 21.424], [-4.42, 11.79, 21.213]]}, "structure_relaxed_in_r2scan": {"lattice_angstrom": [[3.93, 5.561, 0.0], [-11.791, 11.122, 0.0], [-0.464, -0.397, 41.912]], "species": ["In", "Sc", "In", "Sc", "In", "Sc", "Sc", "Sc", "Sc", "Sc", "Sc", "Sc", "P", "P", "As", "Ga", "In", "In", "Sc", "Ga", "In", "Sc", "Sc", "Sc", "Sc", "As", "P", "P", "P", "P", "Sc", "Ga", "Sc", "Ga", "Sc", "As", "Sc", "Ga", "As", "Ga", "As", "Ga", "Sc", "Ga", "P", "P", "P", "P", "Ga", "P", "Ga", "Ga", "Ga", "Ga", "Ga", "Ga", "Ga", "Ga", "As", "As", "As", "As", "As", "Ga", "P", "Ga", "P", "Ga", "P", "Ga", "P", "Ga", "P", "As", "Ga", "As", "Ga", "As", "Ga", "As", "Ga", "As", "Ga", "Ga", "P", "Ga", "P", "Ga", "P", "Ga", "P", "Ga", "P", "As", "Ga", "As", "Ga", "As", "Ga", "As", "Ga", "As", "Ga", "Ga", "P", "Ga", "P", "Ga", "P", "Ga", "P", "Ga", "P", "As", "Ga", "As", "Ga", "As", "Ga", "As", "Ga", "As", "Ga", "Ga", "P", "Ga", "P", "Ga", "P", "Ga", "P", "Ga", "P", "As", "As", "As", "As", "Ga", "Ga", "As", "Ga", "Ga", "Ga", "Ga", "Ga", "P", "Ga", "P", "Ga", "P", "P", "Ga", "P", "Sc", "As", "Ga", "Ga", "As", "Ga", "Sc", "Sc", "Sc", "Sc", "Sc", "In", "Sc", "Sc", "In", "In", "Sc", "As", "As", "As", "Sc", "Sc", "Sc", "Sc", "Sc", "Sc", "Sc", "Sc", "In", "Sc", "In", "In", "In", "In", "In", "Sc", "Sc", "Sc", "Sc", "Sc", "Sc", "Sc", "Sc", "Sc", "In", "In", "In", "Sc", "Sc", "Sc", "Sc", "Sc", "Sc", "Sc", "Sc", "Sc"], "cartesian_positions_angstrom": [[-6.392, 7.66, -18.271], [1.293, 4.683, -18.112], [-9.068, 12.998, -18.063], [-5.763, 13.02, -18.13], [0.091, 7.428, -18.03], [-4.493, 10.242, -18.154], [-0.568, 1.92, -17.943], [-7.2, 15.753, -17.914], [-1.216, 10.491, -17.856], [-1.994, 4.636, -17.667], [-3.014, 7.588, -17.645], [-7.808, 10.223, -17.345], [-5.732, 11.299, -16.297], [-5.877, 14.493, -16.092], [-2.972, 9.838, -15.944], [-0.625, 8.725, -15.711], [2.927, 5.51, -15.704], [1.282, 2.907, -15.678], [-3.612, 12.703, -15.569], [-1.653, 2.968, -15.528], [-3.13, 5.572, -15.093], [-0.099, 5.939, -14.941], [-7.081, 12.612, -14.54], [-5.149, 9.69, -14.322], [-10.226, 10.776, -14.253], [-7.8, 9.922, -14.506], [-5.39, 7.172, -13.93], [-1.499, 7.689, -13.708], [2.029, 7.069, -13.646], [-9.544, 13.088, -13.476], [-1.626, 10.25, -13.39], [-4.611, 12.164, -13.024], [2.162, 4.478, -13.049], [-2.904, 4.39, -12.403], [-3.52, 7.381, -12.103], [-0.376, 4.584, -12.108], [0.087, 1.885, -11.88], [-6.7, 8.036, -11.961], [-3.813, 10.016, -11.861], [-6.149, 13.578, -11.716], [-7.333, 15.696, -11.821], [-7.138, 10.488, -12.15], [0.139, 7.366, -11.796], [-3.85, 5.44, -10.063], [-1.876, 7.014, -9.891], [2.012, 6.896, -9.85], [-5.798, 7.011, -9.921], [-9.889, 12.691, -9.834], [-7.932, 11.316, -9.943], [-5.888, 12.568, -9.613], [-3.875, 11.26, -9.764], [-0.019, 5.47, -9.739], [-7.742, 16.718, -9.591], [-1.992, 2.677, -7.885], [-5.871, 8.334, -7.933], [-1.935, 8.3, -7.906], [-9.829, 13.823, -7.811], [-5.827, 13.916, -7.73], [-3.904, 4.188, -7.94], [-7.836, 9.804, -7.952], [-3.892, 9.747, -7.863], [-0.014, 4.105, -7.788], [-7.855, 15.243, -7.737], [-7.828, 11.16, -5.922], [-5.86, 12.505, -5.849], [-3.922, 5.62, -5.932], [-1.962, 6.977, -5.914], [-3.892, 11.173, -5.893], [-5.88, 6.985, -5.936], [-0.002, 0.076, -5.856], [-9.807, 12.496, -5.862], [-0.022, 5.627, -5.878], [1.951, 6.952, -5.888], [-7.861, 9.732, -3.931], [-5.896, 13.854, -3.931], [-3.93, 4.171, -3.931], [-1.965, 8.293, -3.931], [-3.93, 9.732, -3.931], [-5.896, 8.293, -3.931], [-7.861, 15.294, -3.931], [-9.826, 13.854, -3.931], [0.0, 4.171, -3.931], [-1.965, 2.732, -3.931], [-7.861, 11.171, -1.965], [-5.896, 12.512, -1.965], [-3.93, 5.61, -1.965], [-1.965, 6.951, -1.965], [-3.93, 11.171, -1.965], [-5.896, 6.951, -1.965], [0.0, 0.049, -1.965], [-9.826, 12.512, -1.965], [0.0, 5.61, -1.965], [1.965, 6.951, -1.965], [-7.861, 9.732, 0.0], [-5.896, 13.854, 0.0], [-3.93, 4.171, 0.0], [-1.965, 8.293, 0.0], [-3.93, 9.732, 0.0], [-5.896, 8.293, 0.0], [-7.861, 15.294, 0.0], [-9.826, 13.854, 0.0], [0.0, 4.171, 0.0], [-1.965, 2.732, 0.0], [-7.861, 11.171, 1.965], [-5.896, 12.512, 1.965], [-3.93, 5.61, 1.965], [-1.965, 6.951, 1.965], [-3.93, 11.171, 1.965], [-5.896, 6.951, 1.965], [0.0, 0.049, 1.965], [-9.826, 12.512, 1.965], [0.0, 5.61, 1.965], [1.965, 6.951, 1.965], [-7.861, 9.732, 3.931], [-5.896, 13.854, 3.931], [-3.93, 4.171, 3.931], [-1.965, 8.293, 3.931], [-3.93, 9.732, 3.931], [-5.896, 8.293, 3.931], [-7.861, 15.294, 3.931], [-9.826, 13.854, 3.931], [0.0, 4.171, 3.931], [-1.965, 2.732, 3.931], [-7.854, 11.19, 5.837], [-5.895, 12.517, 5.901], [-3.919, 5.604, 5.921], [-1.965, 6.963, 5.895], [-3.935, 11.167, 5.911], [-5.888, 6.947, 5.933], [0.029, 0.078, 5.879], [-9.801, 12.551, 5.886], [-0.039, 5.586, 5.889], [1.934, 6.908, 5.892], [-7.873, 9.689, 7.729], [-0.096, 4.068, 7.792], [-7.792, 15.382, 7.864], [-3.92, 9.768, 7.91], [-9.783, 13.98, 7.794], [-1.948, 8.359, 7.813], [-3.888, 4.204, 7.954], [-5.904, 13.812, 7.91], [-5.871, 8.294, 7.918], [-2.024, 2.577, 7.918], [-7.894, 11.3, 9.48], [-0.098, 5.325, 9.847], [-9.74, 12.805, 9.797], [-7.646, 16.784, 9.855], [-1.883, 7.144, 9.861], [-3.978, 5.669, 9.979], [-5.886, 12.497, 9.912], [1.822, 6.727, 9.906], [-3.895, 11.073, 10.01], [-5.956, 7.121, 10.028], [0.248, 8.66, 11.339], [-8.238, 9.777, 11.341], [-2.927, 8.974, 11.361], [-6.849, 15.403, 11.803], [-0.98, 3.766, 11.619], [-9.446, 14.245, 11.785], [-2.167, 6.047, 12.194], [-7.281, 12.292, 12.146], [-5.771, 9.015, 12.185], [-5.588, 5.768, 12.281], [2.891, 6.594, 12.323], [0.231, 6.974, 13.814], [0.387, 3.984, 13.862], [-8.71, 9.516, 13.864], [-10.002, 12.396, 13.836], [-2.255, 8.676, 13.897], [-8.127, 14.977, 14.094], [-6.832, 7.34, 14.077], [-3.689, 4.966, 14.062], [-6.203, 10.883, 14.113], [-1.876, 6.155, 15.885], [-7.865, 11.894, 15.962], [-4.543, 11.923, 16.005], [1.317, 6.004, 16.301], [-5.222, 6.146, 15.998], [-6.397, 9.088, 16.104], [0.066, 8.918, 16.255], [-11.202, 11.706, 16.376], [-6.183, 14.465, 16.437], [-9.494, 14.379, 16.594], [-0.772, 3.378, 16.578], [-3.266, 9.042, 16.466], [-0.366, 7.128, 18.827], [-9.581, 12.591, 18.931], [-6.807, 7.204, 18.661], [-3.6, 7.129, 18.712], [-1.104, 1.528, 18.86], [-6.392, 12.597, 18.795], [-4.985, 9.903, 18.716], [-2.445, 4.32, 18.867], [-7.731, 15.399, 18.891], [-1.732, 9.958, 18.884], [0.747, 4.298, 19.069], [-8.381, 9.838, 18.69], [-3.313, 8.924, 21.361], [-0.863, 3.318, 21.449], [-5.982, 14.488, 21.346], [-0.074, 8.938, 21.495], [-9.182, 14.424, 21.405], [-6.632, 9.049, 21.234], [1.314, 6.227, 21.409], [-7.954, 11.61, 21.426], [-5.096, 6.375, 21.446], [-1.962, 6.144, 21.434], [-11.181, 11.719, 21.406], [-4.423, 11.775, 21.176]]}}], "notes_on_the_results": {"notes": ["in cell 1 the two interfaces together are rich in the semiconductor's anions, as the search could choose among a face's endings and add atoms; a real contact with fewer to draw on could have another barrier", "in its cell the two crystals have mixed, so the interface isn't abrupt: the barrier there is that of the mixed layer found, and not of the contact's own crystal and face, and the interface energy includes the heat of that reaction, as far as this thin cell and short search let it go", "the search could add or remove atoms at the chemical potentials given, as if from a reservoir, and the interface energy includes what that gained; had the two crystals been their only source, with pure elements left over or the alloy's proportions shifted, the same cells would give −0.97 J/m², or less if those elements reacted in turn"]}, "run_times": ["structure search with the learned potential PET-MAD (209 atoms): 966 s on 16 vCPUs (AMD EPYC).", "r²SCAN relaxation in our DFT code (209 atoms): 292 s on 60 vCPUs (AMD EPYC).", "r²SCAN single point in our DFT code (209 atoms): 542 s on 60 vCPUs (AMD EPYC)."]}